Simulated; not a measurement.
{"formula": "CaCdPb", "space_group": "P-62m", "property": "Seebeck coefficient against doping and temperature", "of": {"carriers": "electrons"}, "method": {"name": "Boltzmann equation at a constant relaxation time, on HSE06's bands with spin–orbit coupling, as our own script fitted them to its levels and r²SCAN's", "program": "The DFT code and BoltzTraP2 26.3.1", "known_error": "In our tests on five undoped semimetals at 300 K, it had the wrong sign in two, and missed the measured coefficients by 8 to 79 μV/K, while it gave another, Fe₂VAl, a false gap of about 1 eV. In later tests with the DFT code on ScAs and WSi₂, whose bands overlap by over 1 eV, it had the right signs, and missed their small coefficients by up to 7 μV/K. Our only test on a doped crystal whose bands overlap by over 0.1 eV in r²SCAN was Cu₃SbSe₄, which is really a semiconductor, and there it missed measured coefficients by up to 370 μV/K."}, "notes": ["BoltzTraP2 interpolated the bands from 632 k-points that symmetry leaves distinct, and misses further points near the edges by about 5 meV.", "Each mass is that of one parabolic band with as many electrons and the same conductivity or Seebeck coefficient. Those are of the electrons alone, and count the undoped crystal's own among them.", "The values without an axis are for grains of all orientations side by side.", "While one sign of carrier conducts, the coefficient depends on how the relaxation time changes with energy, and not on its length. The second set of values has scattering in proportion to the density of states, which in doped crystals missed measurements by more, nearly always falling short, and sometimes had the wrong sign. Among undoped semimetals it had the measured sign in CoSi, NbP, NbAs, TaAs and ScAs, but on r²SCAN's bands not in Fe₂VAl.", "Doping only moves the Fermi level in the static crystal's bands, which is crude at 10²¹ per cm³. Phonon drag and polarons are left out, and whether the crystal can be so doped or so heated isn't calculated.", "The remaining notes are on the crystal's structure and ground state.", "A real form can lie above another if it is made at high pressure or temperature. DFT can also misrank two forms, as r²SCAN puts rutile above anatase, and hcp Co above bcc."], "caution": "Some of these results are doubtful; see the notes after them.", "values": {"net_doping_per_cm3": [1e+18, 1e+19, 1e+20, 1e+21], "seebeck_coefficient_microvolt_per_K": {"300 K": [-29, -29, -26, -11], "600 K": [-48, -48, -46, -23], "900 K": [-57, -57, -56, -34]}, "seebeck_coefficient_with_scattering_by_density_of_states_microvolt_per_K": {"300 K": [-28, -28, -25, -2], "600 K": [-22, -22, -24, -7], "900 K": [-14, -14, -16, -10]}, "seebeck_coefficient_by_axis_microvolt_per_K": {"a": {"300 K": [-32, -31, -28, -7], "600 K": [-53, -52, -48, -16], "900 K": [-62, -62, -58, -26]}, "c": {"300 K": [-22, -22, -23, -20], "600 K": [-38, -38, -40, -38], "900 K": [-48, -48, -50, -52]}}, "conductivity_over_relaxation_time_1e18_per_ohm_m_s": {"300 K": [110, 110, 110, 160], "600 K": [100, 100, 110, 160], "900 K": [100, 100, 110, 150]}, "conductivity_over_relaxation_time_by_axis_1e18_per_ohm_m_s": {"a": {"300 K": [110, 120, 120, 170], "600 K": [110, 110, 120, 160], "900 K": [110, 110, 110, 150]}, "c": {"300 K": [88, 88, 92, 150], "600 K": [92, 92, 96, 140], "900 K": [96, 97, 100, 140]}}, "undoped_seebeck_coefficient_microvolt_per_K": {"300 K": -29, "600 K": -49, "900 K": -58}, "undoped_seebeck_coefficient_with_scattering_by_density_of_states_microvolt_per_K": {"300 K": -28, "600 K": -22, "900 K": -14}, "undoped_seebeck_coefficient_by_axis_microvolt_per_K": {"a": {"300 K": -32, "600 K": -53, "900 K": -62}, "c": {"300 K": -22, "600 K": -38, "900 K": -48}}, "undoped_conductivity_over_relaxation_time_1e18_per_ohm_m_s": {"300 K": 110, "600 K": 100, "900 K": 100}, "undoped_conductivity_over_relaxation_time_by_axis_1e18_per_ohm_m_s": {"a": {"300 K": 110, "600 K": 110, "900 K": 110}, "c": {"300 K": 88, "600 K": 91, "900 K": 96}}, "undoped_carriers_of_each_sign_per_cm3": {"300 K": 5.6e+20, "600 K": 5.7e+20, "900 K": 6e+20}, "fermi_level_above_the_conduction_band_bottom_eV": {"300 K": [0.22, 0.22, 0.23, 0.38], "600 K": [0.21, 0.22, 0.23, 0.37], "900 K": [0.21, 0.21, 0.22, 0.37]}, "conductivity_mass_in_electron_masses": {"300 K": [0.23, 0.23, 0.23, 0.29], "600 K": [0.24, 0.24, 0.25, 0.3], "900 K": [0.26, 0.26, 0.27, 0.32]}, "seebeck_mass_in_electron_masses": {"300 K": [1.2, 1.2, 1.1, 0.68], "600 K": [1.1, 1.1, 1.1, 0.73], "900 K": [1.0, 1.0, 0.98, 0.76]}, "highest_power_factor_over_relaxation_time_1e10_W_per_m_K2_s": {"300 K": 9.0, "600 K": 24, "900 K": 34}, "doping_at_that_power_factor_per_cm3": {"300 K": 1e+17, "600 K": 1e+17, "900 K": 1e+17}, "seebeck_coefficient_at_that_power_factor_microvolt_per_K": {"300 K": -29, "600 K": -49, "900 K": -58}, "overlap_of_these_bands_eV": 0.93}, "structure": {"cell": {"a": 7.795, "c": 4.746}, "sites": [["Ca", "3f", 0.4253, 0, 0], ["Cd", "3g", 0.7493, 0, 0.5], ["Pb", "1a", 0, 0, 0], ["Pb", "2d", "1/3", "2/3", 0.5]], "relaxed_in": "r²SCAN", "starting_structure": "a calculated one from the Materials Project"}, "ground_state": {"method": "r²SCAN", "program": "dft", "energy_above_hull_meV_per_atom": 8, "magnetic_order": "none"}, "notes_on_the_results": {"notes": ["The bands are r²SCAN's, corrected by a fit to HSE06's own levels at 51 k-points. Near the edges the fit misses a point that is left out of it by about 20 meV, on average.", "The bands have an overlap of 0.93 eV, against an overlap of 0.80 eV in r²SCAN with spin–orbit coupling. A narrow gap or an overlap can change much with the method, and these results with it.", "Within 0.3 eV of their bottom, the conduction bands have minima at K (2 valleys), at a point near k = (0.2, 0.2, 0.42) (12 valleys, in one spin–orbit branch, 0.08 eV higher) and at a point near k = (0.2, 0.18, 0.42) (6 valleys, in one spin–orbit branch, 0.10 eV higher). Here k is in the reciprocal axes of the conventional cell. Valleys with a barrier of under 15 meV between them count as one. Where the coupling parts the spins, a valley that is named for a point may lie beside it.", "If the real crystal has a gap, even HSE06 may leave it too narrow or closed, since the structure was relaxed without one, which can move the bonds that set it.", "The undoped crystal's own electrons and holes change the coefficient by 10 μV/K or more up to 10²¹ per cm³ at 300 K, up to 10²¹ at 600 K and up to 10²¹ at 900 K, and the second set's often at heavier doping and lower temperature too. Those values hang on the overlap, and on giving electrons and holes the same relaxation time.", "The undoped values hang on the overlap, and the coefficient above all on the assumption that electrons and holes have the same relaxation time.", "The highest power factor is sought among the dopings of 10¹⁷ to 10²¹ per cm³ that give the coefficient the carriers' own sign, and leave the Fermi level within 0.5 eV of the overlap. At 300, 600 and 900 K it is still rising at one of those limits. At 300, 600 and 900 K its coefficient is under 100 μV/K in size, so the carriers' own conduction of heat would leave a poor thermoelectric.", "The remaining notes are on the crystal's structure and ground state.", "The crystal lies 8 meV per atom above another structure of this formula, one from our own calculations in space group P6_3mc."]}, "run_times": {"this_property": ["r²SCAN+SOC single point with band energies, 12 runs (9 atoms, 243 k-points): from 33 s (bands at 9 k-points) to 85 s (bands at 83 k-points) on 16 vCPUs, summing to 11 min.", "Gaussian-process model of a hybrid's correction to the bands, 4 runs: 2 s each on 4 vCPUs (AMD EPYC), summing to 8 s.", "HSE06+SOC single point with band energies, 6 runs (9 atoms, 36 k-points, light settings): from 1.7 min (bands at 6 k-points) to 4.2 min (bands at 9 k-points) on 32 vCPUs, summing to 18 min.", "BoltzTraP2, band interpolation and Boltzmann transport (9 atoms, 22 bands, 632 irreducible k-points): 25 s on 4 vCPUs (AMD EPYC).", "BoltzTraP2, band interpolation and search for valleys (9 atoms, 22 bands, 632 irreducible k-points): 15 s on 4 vCPUs (AMD EPYC).", "Together these used 13 vCPU-hours."]}}